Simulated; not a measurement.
{"formula": "Ca6MgAg2", "space_group": "Immm", "property": "plasma frequency and Fermi velocity", "method": {"name": "r²SCAN", "program": "The DFT code and BoltzTraP2 26.3.1", "known_error": "In our tests on 28 metals, its plasma frequencies missed the measured ones by 13% in the median and were mostly too high, most of all in the magnets Fe and FeSn, at 1.7 and 2.6 times the measured."}, "notes": ["BoltzTraP2 interpolated the bands from 3375 irreducible k-points. The sums over the Fermi surface are at 300 K, without spin–orbit coupling. The plasma frequency is Drude's, unscreened. All electrons are taken to have one mean free path λ, which isn't calculated. Correlations that make electrons heavier are left out."], "structure": {"cell": {"a": 10.03, "b": 10.264, "c": 11.516}, "sites": [["Ca", "8l", 0, 0.1945, 0.2447], ["Ca", "8m", 0.311, 0, 0.3358], ["Ca", "8n", 0.2915, 0.1834, 0], ["Mg", "2a", 0, 0, 0], ["Mg", "2c", 0.5, 0.5, 0], ["Ag", "4g", 0, 0.314, 0], ["Ag", "4j", 0.5, 0, 0.1261]], "relaxed_in": "r²SCAN", "starting_structure": "a calculated one from the Alexandria database"}, "values": {"plasma_frequency_eV": 2.77, "rms_fermi_velocity_1e5_m_per_s": 3.27, "resistivity_times_mean_free_path_1e-16_ohm_m2": 23.2, "lowest_plasma_frequency_eV": 2.44, "highest_plasma_frequency_eV": 3.12, "resistivity_times_mean_free_path_along_best_axis_1e-16_ohm_m2": 19.3, "resistivity_times_mean_free_path_along_worst_axis_1e-16_ohm_m2": 27.3}, "ground_state": {"method": "r²SCAN", "program": "dft", "energy_above_hull_meV_per_atom": 10, "magnetic_order": "none"}, "notes_on_the_results": {"notes": ["The plasma frequency is 3.12 eV along b, 2.71 along c and 2.44 along a, with a root mean square of 2.77. On their own k-mesh, these sums have 0.90 states per eV and atom at the Fermi level.", "The resistivity times λ is 19.3 × 10⁻¹⁶ Ω m² along b, 24.4 along c and 27.3 along a, with a harmonic mean of 23.2."]}, "run_times": {"this_property": ["r²SCAN single point with band energies, 3 runs (18 atoms, 96 k-points): from 60 s (bands at 64 k-points) to 2.6 min (bands at 171 k-points) on 4 vCPUs, summing to 5.0 min.", "r²SCAN single point with band energies, 11 runs (18 atoms, 96 k-points): from 41 s (bands at 388 k-points) to 95 s (bands at 389 k-points) on 16 vCPUs, summing to 9.6 min.", "r²SCAN single point with band energies, 5 runs (18 atoms, 96 k-points): from 4 s (bands at 320 k-points) to 5 s (bands at 482 k-points) on one H100 GPU, summing to 24 s.", "BoltzTraP2, band interpolation and Boltzmann transport, 5 runs (18 atoms): from 4 s (11 bands, 27 irreducible k-points) to 10 s (12 bands, 1,166 irreducible k-points) on 4 vCPUs (AMD EPYC), summing to 29 s.", "BoltzTraP2, band interpolation and Boltzmann transport (18 atoms, 12 bands, 3,375 irreducible k-points): 40 s on 32 vCPUs (AMD EPYC).", "Together these used 3.3 vCPU-hours and 24 s of an H100."]}}